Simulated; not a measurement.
{"formula": "NdBi", "space_group": "Fm-3m", "property": "band gap", "method": {"name": "HSE06, without phonons or spin–orbit coupling", "program": "our DFT code", "known_error": "In our tests HSE06 closed several narrow gaps, of up to 0.3 eV, and an optical one of 0.75 eV. A zero can also be false where the real crystal has a lower symmetry."}, "notes": ["The remaining notes are on the crystal's structure and ground state.", "Nd is calculated as trivalent, with its 4f electrons held in the core, so their moment and levels are left out. Its PAW file is pslibrary's, regenerated with an added f projector that was set by agreement with VASP.", "The ground state's values with spin–orbit coupling are our DFT code's without it, plus the changes that VASP finds in r²SCAN, since our DFT code can't add it with our PAW files that hold 4f electrons in the core."], "structure": {"cell": {"a": 6.47}, "sites": [["Nd", "4a", 0, 0, 0], ["Bi", "4b", 0.5, 0.5, 0.5]], "relaxed_in": "r²SCAN+rVV10", "starting_structure": "a measured one from the Crystallography Open Database"}, "values": {"band_gap_eV": 0.0}, "ground_state": {"method": "r²SCAN+rVV10", "program": "our DFT code", "energy_above_hull_meV_per_atom": 0, "band_gap_eV": 0.0, "band_gap_with_spin_orbit_eV": 0.0, "magnetic_order_without_4f_moments": "none"}, "run_times": {"this_property": ["Our DFT code, HSE06 single point (2 atoms, 6×6×6 k-mesh): 8 s on 16 vCPUs (AMD EPYC)."]}}